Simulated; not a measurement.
{"formula": "Ag5PSe6", "space_group": "C2/m", "property": "Bader charges", "method": {"name": "r²SCAN, with Bader's analysis of the density", "program": "our DFT code", "known_error": "In our tests on over 100 crystals, our DFT code's and VASP's mean charges of an element differed by 0.01 e in the median, and by about 0.3 e at most, in perchlorates, where our DFT code's match a calculation with all the electrons."}, "notes": ["A Bader charge is not an oxidation state: in a salt it's usually smaller, and in an alloy it also counts how the atoms share the space.", "Our own script averages the atoms' charges, and gives any maximum of the density on a bond between two like atoms of a non-metal or metalloid to those atoms.", "Electrons between the atoms, as in an electride, count as an atom's unless the density has a maximum there."], "structure": {"cell": {"a": 6.874, "b": 11.525, "c": 6.722, "beta": 111.46}, "sites": [["Ag", "2a", 0, 0, 0], ["Ag", "4g", 0, 0.3432, 0], ["Ag", "4h", 0, 0.1728, 0.5], ["P", "2d", 0, 0.5, 0.5], ["Se", "4i", 0.2515, 0, 0.7009], ["Se", "8j", 0.2168, 0.3452, 0.7523]], "relaxed_in": "r²SCAN", "starting_structure": "a calculated one from the Alexandria database"}, "values": {"mean_charges_e": {"Ag": 0.4, "P": 0.46, "Se": -0.41}, "mean_basin_volumes_Å3": {"Ag": 18.7, "P": 14.5, "Se": 23.4}}, "ground_state": {"method": "r²SCAN", "program": "our DFT code", "energy_above_hull_meV_per_atom": 100, "magnetic_order": "none"}, "run_times": {"this_property": ["Our DFT code, r²SCAN single point with Bader charges (12 atoms, 360 k-points): 20 s on 16 vCPUs (Intel Xeon)."]}}